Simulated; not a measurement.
{"formula": "Ca3Fe2Mo2O12", "space_group": "P1", "property": "magnetic ground state among collinear orders", "method": {"name": "r²SCAN+U (U = 2.5 eV on Fe and 2.7 eV on Mo)", "program": "dft", "known_error": "On oxides and halides with a U in our tests, it told rightly whether a magnet has a net moment or is an antiferromagnet in 158 of 184, missed measured ordered moments by 0.3 μB on average, and gave an order to 10 of 11 that really have none. Its competing phases and elements may have used any of our builds. Put on one zero, their energies agreed within 0.13 meV per atom in nine of ten, but about one magnetic run in fifty ended in another state."}, "notes": ["The moments are spins alone, and a site's is that within a sphere whose radius is about 0.4 of its atom's shortest bond.", "A label such as Fe1 counts that element's sites, in the structure's order.", "In our tests on oxides, the gap in r²SCAN with a U missed measured ones by 0.5 eV on average, and was about as often too wide as too narrow."], "caution": "Some of these results are doubtful; see the notes after them.", "structure": {"cell": {"a": 5.351, "b": 5.462, "c": 7.679, "alpha": 89.8, "beta": 89.77, "gamma": 89.8}, "sites": [["Ca", "1a", 0, 0, 0], ["Ca", "1a", 0.0155, 0.0912, 0.4982], ["Ca", "1a", 0.4937, 0.6022, 0.498], ["Fe", "1a", 0.004, 0.5546, 0.2536], ["Fe", "1a", 0.502, 0.0622, 0.7427], ["Mo", "1a", 0.0006, 0.5444, 0.7623], ["Mo", "1a", 0.5115, 0.0613, 0.2349], ["O", "1a", 0.0785, 0.5573, 0.9915], ["O", "1a", 0.2119, 0.8288, 0.7073], ["O", "1a", 0.2216, 0.8461, 0.2855], ["O", "1a", 0.2877, 0.341, 0.6923], ["O", "1a", 0.3052, 0.3264, 0.2998], ["O", "1a", 0.4289, 0.0713, 0.003], ["O", "1a", 0.5842, 0.0267, 0.4927], ["O", "1a", 0.7156, 0.7765, 0.2106], ["O", "1a", 0.7312, 0.7516, 0.7804], ["O", "1a", 0.8055, 0.2444, 0.2138], ["O", "1a", 0.823, 0.2443, 0.7802], ["O", "1a", 0.9215, 0.5286, 0.5011]], "relaxed_in": "r²SCAN+U (U = 2.5 eV on Fe and 2.7 eV on Mo)", "starting_structure": "a calculated one from the Alexandria database"}, "values": {"magnetic_order": "antiferromagnetic", "kind_of_order_is_decided_in_this_method": true, "net_moment_μB_per_formula_unit": 0.0, "site_moments_μB": {"Fe1": [3.94, -3.94], "Fe2": [3.93, -3.93], "O1": [0.04, -0.04], "O2": [0.09, -0.09], "O3": [0.09, -0.09], "O4": [0.11, -0.11], "O5": [0.06, -0.06], "O6": [0.05, -0.05], "O7": [0.11, -0.11], "O8": [0.1, -0.1], "O9": [0.05, -0.05], "O10": [0.06, -0.06], "O11": [0.06, -0.06], "O12": [0.13, -0.13]}, "list_of_orders": [{"order": "the ground state's order (spins opposed in half of the Fe1–Fe2 pairs at 5.33 Å, half at 5.39 Å, all at 5.45 Å and half at 5.48 Å)", "energy_meV_per_magnetic_atom": -28}, {"order": "spins opposed in all of the Fe1–Fe2 pairs at 5.33 Å, none at 5.39 Å, none at 5.45 Å and half at 5.48 Å", "energy_meV_per_magnetic_atom": -27}, {"order": "spins opposed in none of the Fe1–Fe2 pairs at 5.33 Å, all at 5.39 Å, all at 5.45 Å and half at 5.48 Å", "energy_meV_per_magnetic_atom": -27}, {"order": "spins opposed in half of the Fe1–Fe2 pairs at 5.33 Å, half at 5.39 Å, none at 5.45 Å and half at 5.48 Å", "energy_meV_per_magnetic_atom": -27}, {"order": "parallel spins", "energy_meV_per_magnetic_atom": 0}]}, "ground_state": {"method": "r²SCAN+U", "program": "dft", "energy_above_hull_meV_per_atom": 101}, "notes_on_the_results": {"notes": ["By their coarse meshes of k-points, the list's energies can be several meV off.", "Spins are opposed in half of the Fe1–Fe2 pairs at 5.33 Å and in all of the Fe1–Fe1 pairs at 5.35 Å. The spins form alternating (1 0 −1) layers, 4.4 Å apart.", "This is the lowest state found from 19 collinear starts. The list's distances and energies, per Fe, are from rougher runs with fewer k-points, on the structure relaxed from parallel spins. With the full k-points, and relaxed only where that promised a gain, this state lies 28 meV per Fe below parallel spins. Relaxing this order promised next to no gain, so its structure is the one to which the parallel start relaxed. The list leaves out further states, from −22 up."]}}